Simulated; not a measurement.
{"formula": "SbF3", "space_group": "Pnma", "property": "band gap", "method": {"name": "HSE06, without phonons or spin–orbit coupling, but for the values that name the coupling", "program": "dft"}, "notes": ["The change that spin–orbit coupling makes to the gap is from HSE06 made self-consistent with it.", "Coordinates of k are in the reciprocal axes of the conventional cell."], "caution": "The crystal's structure or ground state is in some doubt; see the notes after the results.", "values": {"band_gap_eV": 6.29, "gap_type": "direct", "valence_top_at": "zone-boundary point k = (0.5, 0, 0.5)", "conduction_bottom_at": "zone-boundary point k = (0.5, 0, 0.5)", "least_direct_gap_eV": 6.29, "band_gap_with_spin_orbit_eV": 6.24, "least_direct_gap_with_spin_orbit_eV": 6.24}, "measured": ["Measured on SbF3 (Ama2): optical gap 4.3 eV (UV-vis-NIR absorption edge)."], "structure": {"cell": {"a": 7.604, "b": 7.364, "c": 4.358}, "sites": [["Sb", "4c", 0.0534, 0.25, 0.0469], ["F", "4c", 0.4866, 0.25, 0.8943], ["F", "8d", 0.1411, 0.5734, 0.9046]], "relaxed_in": "r²SCAN+rVV10", "starting_structure": "a guess, made by putting other elements into another crystal's structure, and relaxing or resizing it with learned potentials"}, "ground_state": {"method": "r²SCAN+rVV10", "program": "dft", "energy_above_hull_meV_per_atom": 5, "band_gap_eV": 5.44, "band_gap_with_spin_orbit_eV": 5.38, "magnetic_order": "none"}, "notes_on_the_results": {"notes": ["The valence bands are as high at a point near k = (0.46, 0.16, 0.49), to within 0.01 eV.", "The remaining notes are on the crystal's structure and ground state.", "The crystal's relaxation moved far from the starting structure.", "The crystal lies 5 meV per atom above another structure of this formula, a measured one (COD 1527327) in space group Ama2."], "on_the_method": {"known_error": "In our tests on 19 halides to which it gave over 6 eV, HSE06 was 2 eV narrower than the measured gap on average."}}, "run_times": {"this_property": ["HSE06 single point with band energies, 2 runs (16 atoms): 9 s (16 k-points, bands at 2 k-points) and 24 s (45 k-points, bands at 8 k-points) on 16 vCPUs (AMD EPYC).", "HSE06+SOC single point with band energies (16 atoms, 16 k-points, bands at 2 k-points): 52 s on 16 vCPUs (AMD EPYC).", "Together these used 23 vCPU-minutes."]}}